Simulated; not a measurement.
{"formula": "GaAlAs2", "space_group": "P-4m2", "property": "a dopant's or impurity's charge states, levels and formation energy", "of": {"defect": "Ti on Ga's site"}, "series": ["Guests on Ga's site in GaAlAs2 (P-4m2)", "Ti on Ga's site in different crystals"], "results": {"r²SCAN": {"method": {"name": "r²SCAN supercell at one k-point, searched from several starting structures in PBEsol, corrected for its size, and set against HSE06's band edges, with the energies of the states that are stable or nearly so from a larger supercell of 96 atoms at four k-points", "program": "VASP 6.6.1 for the supercells and the alignment of the band edges, and our DFT code for the host's permittivities, gap in HSE06 and competing phases, with our own scripts for the search, the relaxations and the size correction", "known_error": "As it's run here, against 45 measured levels of 3d metals on a site (19 in Si or Ge), this method was 0.21 eV off on average, or 17% of the gap (101% at worst), and mostly too high, where guessing mid-gap is 24% off. Any that it didn't find in the gap (8) count as at its edge. That missed our pass mark, since it often mistook the change from one guest to another. As it's run here, 30 levels of 3d metals were 0.19 eV from measured ones on average, or 22% of their mean depth, and mostly too high. Any that it didn't find in the gap (1) count as at its edge. The tests of the method as it's run here weren't blind: the calculation, and our rules for which values count, were refined after results on those cases had been seen, though nothing was fitted to them. With earlier builds and no larger supercell, a blind test passed our mark on 28 levels of Ti to Cu, nearly all in tetrahedral semiconductors, whose depths were 0.18 eV from measured ones on average (21% of the mean depth), though both in gaps of over 3.5 eV were 0.8 eV too high. Formation energies were checked only for 8 interstitial 3d metals in Si, and were 0.43 eV (16%) from measured ones on average, and mostly too low.", "formation_energies": "They are VASP's, all lowered by 0.04 eV, which is our DFT code's difference from it on single points at a charge of 0, each with its own elements. That is because VASP's PAW files here are lighter."}, "values": {"host_band_gap_in_HSE06_eV": 1.85, "stable_charges": [1, 0, -1], "transition_levels": [{"charges": "+1/0", "above_valence_band_eV": 0.75, "below_conduction_band_eV": 1.1}, {"charges": "0/-1", "above_valence_band_eV": 1.5, "below_conduction_band_eV": 0.35}], "formation_energy_with_fermi_level_at_valence_band_top_eV": {"+1": 0.91, "0": 1.66, "-1": 3.15, "-2": 5.91}, "formation_energy_with_fermi_level_in_mid_gap_eV": 1.66, "growth_for_these_energies": {"favours_the_defect": "most", "chemical_potentials_from_elements_at_0_K_eV": {"Ti": -1.32, "Ga": -0.09}, "in_equilibrium_with": ["solid GaAs from the Materials Project", "solid TiAs from the Materials Project"]}, "unpaired_electrons": {"+1": 0, "0": 1, "-1": 2}, "capture_of_a_carrier": {"check_of_the_relaxation_energy": {"method": "r²SCAN in VASP, on its own structures, corrected for each cell's size", "in_the_first_supercell_at_one_k_point_eV": 0.11, "in_96_atoms_with_four_k_points_eV": 0.11}, "charge_before": 1, "captures": "electron", "zero_phonon_line_eV": 1.1, "relaxation_energy_eV": 0.11, "mean_phonon_energy_meV": 33, "huang_rhys_factor": 3.4, "classical_barrier_to_nonradiative_capture_eV": 2.14, "emission_peak_if_radiative_eV": 0.98, "emission_width_at_300_K_eV": 0.19}}, "bader_charges": {"method": "Bader's partition of r²SCAN's density in our DFT code, on VASP's structures and spins, in units of e. They are usually much smaller than formal charges.", "by_the_cell's_charge": {"+1": {"guest": 1.56, "atom_that_it_replaces": 0.79, "nearest_neighbours": [{"element": "As", "count": 4, "mean_charge": -1.53, "in_the_perfect_crystal": -1.45}]}, "0": {"guest": 1.46, "atom_that_it_replaces": 0.79, "nearest_neighbours": [{"element": "As", "count": 4, "mean_charge": -1.61, "in_the_perfect_crystal": -1.45}]}, "−1": {"guest": 1.28, "atom_that_it_replaces": 0.79, "nearest_neighbours": [{"element": "As", "count": 4, "mean_charge": -1.68, "in_the_perfect_crystal": -1.45}]}}}, "second_code": {"method": "Our DFT code repeated the stable states in r²SCAN as single points on VASP's structures and spins, with its own PAW files and its own energies of the elements. It then searched each for a lower electronic state, with the spin free and the atoms held. The structures, the band edges, any change in a larger supercell and any hydrogen-like estimate are taken from the first calculation, so those aren't checked.", "levels_above_valence_band": {"(+1/0)": {"VASP_eV": 0.75, "dft_eV": 0.72, "difference_as_percent_of_the_gap": -1.5}, "(0/−1)": {"VASP_eV": 1.5, "dft_eV": 1.5, "difference_as_percent_of_the_gap": -0.1}}, "formation_energy_from_the_elements_in_mid_gap": {"VASP_eV": 0.47, "dft_eV": 0.43, "difference_as_percent": -9.0}, "search_by_charge": {"+1": "It found no state more than 0.05 eV lower.", "0": "It found no state more than 0.05 eV lower.", "−1": "It found no state more than 0.05 eV lower."}}, "g0w0": {"method": "Our DFT code ran G₀W₀ from r²SCAN, without spin–orbit coupling, on the host's own cell, with a k-mesh of 4×4×3, and on the defect's closed shells, with the supercell's 48 sites and one k-point. A closed shell's quasiparticle gives the level with the atoms held, and our own code corrects that for the cell's size, taking its charge as a point. VASP's energy of the relaxation that follows is added where an electron leaves, and subtracted where one arrives. A level that takes several electrons at once is the mean of its steps. These levels weren't converged in the cell's size or checked against measurements, and a d or f level can depend strongly on the functional from which G₀W₀ starts.", "host's_gap_eV": 2.04, "levels": {"(+1/0)": {"r²SCAN's_level_as_percent_of_HSE06's_gap": 41, "G₀W₀'s_level_above_its_valence_band_eV": 0.95, "as_percent_of_its_gap": 46, "steps": [{"from_charge": 1, "to_charge": 0, "G₀W₀'s_level_with_the_atoms_held_eV": 1.06, "r²SCAN's_relaxation_energy_eV": 0.11}]}}}}, "HSE06": {"method": {"name": "HSE06 supercell at one k-point, with the atoms relaxed from where r²SCAN left them after a search in PBEsol, and corrected for its size, with r²SCAN's changes of energy in a larger supercell of 96 atoms at four k-points", "program": "Our DFT code, after the semilocal runs in VASP 6.6.1, with our own scripts for the search, the relaxations and the size correction", "known_error": "As it's run here, against 45 measured levels of 3d metals on a site (19 in Si or Ge), this method was 0.18 eV off on average, or 16% of the gap (101% at worst), where guessing mid-gap is 24% off. Any that it didn't find in the gap (7) count as at its edge. That missed our pass mark, since it often mistook the change from one guest to another. As it's run here, 30 levels of 3d metals were 0.18 eV from measured ones on average, or 21% of their mean depth. Any that it didn't find in the gap (5) count as at its edge. The tests of the method as it's run here weren't blind: the calculation, and our rules for which values count, were refined after results on those cases had been seen, though nothing was fitted to them."}, "values": {"host_band_gap_eV": 1.85, "stable_charges": [1, 0, -1], "transition_levels": [{"charges": "+1/0", "above_valence_band_eV": 0.45, "below_conduction_band_eV": 1.39}, {"charges": "0/-1", "above_valence_band_eV": 1.44, "below_conduction_band_eV": 0.41}], "capture_of_a_carrier": {"check_of_the_relaxation_energy": {"method": "r²SCAN in VASP, on its own structures, corrected for each cell's size", "in_the_first_supercell_at_one_k_point_eV": 0.11, "in_96_atoms_with_four_k_points_eV": 0.11}, "charge_before": 1, "captures": "electron", "zero_phonon_line_eV": 1.39, "relaxation_energy_eV": 0.15, "mean_phonon_energy_meV": 32, "huang_rhys_factor": 4.6, "classical_barrier_to_nonradiative_capture_eV": 2.57, "emission_peak_if_radiative_eV": 1.24, "emission_width_at_300_K_eV": 0.22}}}, "DD-RSH-CAM": {"method": {"name": "DD-RSH-CAM supercell at one k-point, with the atoms relaxed from where r²SCAN left them after a search in PBEsol, and corrected for its size, with r²SCAN's changes of energy in a larger supercell of 96 atoms at four k-points", "program": "Our DFT code, after the semilocal runs in VASP 6.6.1, with our own scripts for the search, the relaxations and the size correction", "known_error": "As it's run here, against 42 measured levels of 3d metals on a site (19 in Si or Ge), this method was 0.23 eV off on average, or 19% of the gap (89% at worst), where guessing mid-gap is 24% off. Any that it didn't find in the gap (7) count as at its edge. That missed our pass mark, since it often mistook the change from one guest to another. It gave no value for 3 more. As it's run here, 27 levels of 3d metals were 0.44 eV from measured ones on average, or 51% of their mean depth. We count that as a miss. Any that it didn't find in the gap (7) count as at its edge. It gave no value for 3 more, which may be the harder ones. The tests of the method as it's run here weren't blind: the calculation, and our rules for which values count, were refined after results on those cases had been seen, though nothing was fitted to them."}, "values": {"host_band_gap_eV": 2.01, "stable_charges": [1, 0, -1], "transition_levels": [{"charges": "+1/0", "above_valence_band_eV": 0.32, "below_conduction_band_eV": 1.69}, {"charges": "0/-1", "above_valence_band_eV": 1.4, "below_conduction_band_eV": 0.61}], "capture_of_a_carrier": {"check_of_the_relaxation_energy": {"method": "r²SCAN in VASP, on its own structures, corrected for each cell's size", "in_the_first_supercell_at_one_k_point_eV": 0.11, "in_96_atoms_with_four_k_points_eV": 0.11}, "charge_before": -1, "captures": "hole", "zero_phonon_line_eV": 1.4, "relaxation_energy_eV": 0.15, "mean_phonon_energy_meV": 32, "huang_rhys_factor": 4.6, "classical_barrier_to_nonradiative_capture_eV": 2.67, "emission_peak_if_radiative_eV": 1.25, "emission_width_at_300_K_eV": 0.22}}}}, "agreement": "The functionals r²SCAN, HSE06 and DD-RSH-CAM agree that this defect can turn positive (a donor level) or negative (an acceptor level), and that it is stable at a charge of +1, 0 and −1. A level counts here however deep it is, and needn't dope the crystal. Of the levels that can be compared, (+1/0) differs most: r²SCAN, HSE06 and DD-RSH-CAM put it 41%, 24% and 16% of the way up their gaps, and differ by 25% of the gap. These results aren't independent: the hybrids start from r²SCAN's structures and spins, or from each other's, and try no other charge, and r²SCAN takes HSE06's band edges.", "formation_energy_from_the_elements_in_mid_gap": {"about": "The guest comes from its element at 0 K, and any atom that it replaces returns to its own, so no compound limits their chemical potentials. The Fermi level is in the middle of HSE06's gap, and each method has its own lowest charge there. The elements have r²SCAN's structures and magnetic orders in each method, but for weak moments and moves worth under 0.05 eV, and any change that r²SCAN found in a larger supercell is added in each. Unless it's noted otherwise, the r²SCAN and rev-vdW-DF2 values are VASP's, shifted by our DFT code's difference from it on single points in r²SCAN. The HSE06 value comes from the same code and supercells as its levels, with no dispersion forces. The rev-vdW-DF2 value comes from single points in VASP on r²SCAN's structures and spins, at each charge within 0.5 eV of the lowest in r²SCAN. HSE06's and rev-vdW-DF2's formation energies haven't been checked against measurements. HSE06's value rests on elemental Ti, and a hybrid is poorly suited to a metal with partly filled d bands.", "r²SCAN": {"program": "VASP, shifted towards our DFT code", "charge": 0, "energy_eV": 0.43}, "HSE06": {"program": "our DFT code", "charge": 0, "energy_eV": 0.29, "by_charge_with_fermi_level_at_valence_band_top_eV": {"+1": -0.16, "0": 0.29, "−1": 1.73}}, "rev-vdW-DF2": {"program": "VASP, shifted towards our DFT code", "charge": 0, "energy_eV": 0.69}, "agreement": {"on_the_sign": "they agree", "spread_eV": 0.4, "spread_as_percent_of_the_mean_size": 85}}, "explaining_quantities": {"about": "These are for the first supercell, and the charges that came out stable, except those whose energy is only an estimate. Each functional relaxes from the last one's structure, and stops once it's predicted to gain under 8 meV more (16 in r²SCAN, after its first step), so distances may be a few hundredths of an Å off its own minimum, or still the last one's. One k-point can split bonds that should be equal, by as much as 6% for a soft centre in a narrow gap, and so a splitting of that size doesn't show a real distortion. A guest's move off its site may be false too. Orbitals are Kohn–Sham ones at the supercell's one k-point, which misses the band edges, and count from that functional's own valence-band top with no correction for the cell's charge, so they aren't transition levels. The nearest atoms needn't all be bonded.", "host_band_edges_on_r²SCAN's_structure_with_the_mean_potentials_aligned": {"r²SCAN": {"valence_band_top_eV": 0.0, "conduction_band_bottom_eV": 1.45}, "HSE06": {"valence_band_top_eV": -0.2, "conduction_band_bottom_eV": 1.65}}, "host_static_permittivity_in_r²SCAN_principal_values": [11.8, 11.8, 11.8], "r²SCAN": {"moments_and_shares": "within VASP's atomic spheres", "nearest_atoms_of_the_replaced_atom_Å": {"As": [2.46, 2.46, 2.46, 2.46]}, "by_charge": {"+1": {"nearest_atoms_Å": {"As": [2.48, 2.48, 2.48, 2.48]}, "guest_off_its_site_Å": 0.03, "largest_move_of_a_host_atom_Å": 0.06, "the_cell's_moment_μB": 0, "highest_filled_orbital": {"eV": -0.29, "percent_on_the_guest": 6}, "lowest_empty_orbital": {"eV": 0.88, "percent_on_the_guest": 83}}, "0": {"nearest_atoms_Å": {"As": [2.51, 2.51, 2.52, 2.52]}, "guest_off_its_site_Å": 0.01, "largest_move_of_a_host_atom_Å": 0.07, "the_cell's_moment_μB": 1, "moment_on_the_guest_μB": 0.86, "highest_filled_orbital": {"eV": 0.6, "percent_on_the_guest": 84}, "lowest_empty_orbital": {"eV": 1.21, "percent_on_the_guest": 88}}, "-1": {"nearest_atoms_Å": {"As": [2.54, 2.54, 2.55, 2.55]}, "guest_off_its_site_Å": 0.01, "largest_move_of_a_host_atom_Å": 0.09, "the_cell's_moment_μB": 2, "moment_on_the_guest_μB": 1.46, "highest_filled_orbital": {"eV": 1.27, "percent_on_the_guest": 88}, "lowest_empty_orbital": {"eV": 2.08, "percent_on_the_guest": 37}}}}, "HSE06": {"moments_and_shares": "Hirshfeld's and Voronoi's, in our DFT code", "nearest_atoms_of_the_replaced_atom_Å": {"As": [2.46, 2.46, 2.46, 2.46]}, "by_charge": {"+1": {"nearest_atoms_Å": {"As": [2.47, 2.47, 2.47, 2.47]}, "guest_off_its_site_Å": 0.03, "largest_move_of_a_host_atom_Å": 0.07, "the_cell's_moment_μB": 0, "highest_filled_orbital": {"eV": -0.34, "percent_on_the_guest": 3}, "lowest_empty_orbital": {"eV": 1.48, "percent_on_the_guest": 62}}, "0": {"no_atom_moved_in_this_functional": true, "nearest_atoms_Å": {"As": [2.51, 2.51, 2.52, 2.52]}, "guest_off_its_site_Å": 0.01, "largest_move_of_a_host_atom_Å": 0.07, "the_cell's_moment_μB": 1, "moment_on_the_guest_μB": 0.92, "highest_filled_orbital": {"eV": -0.16, "percent_on_the_guest": 53}, "lowest_empty_orbital": {"eV": 1.97, "percent_on_the_guest": 62}}, "-1": {"nearest_atoms_Å": {"As": [2.55, 2.55, 2.55, 2.56]}, "guest_off_its_site_Å": 0.01, "largest_move_of_a_host_atom_Å": 0.1, "the_cell's_moment_μB": 2, "moment_on_the_guest_μB": 1.62, "highest_filled_orbital": {"eV": 0.78, "percent_on_the_guest": 71}, "lowest_empty_orbital": {"eV": 2.48, "percent_on_the_guest": 5}}}}, "DD-RSH-CAM": {"moments_and_shares": "Hirshfeld's and Voronoi's, in our DFT code", "nearest_atoms_of_the_replaced_atom_Å": {"As": [2.46, 2.46, 2.47, 2.47]}, "by_charge": {"+1": {"nearest_atoms_Å": {"As": [2.46, 2.46, 2.46, 2.46]}, "guest_off_its_site_Å": 0.03, "largest_move_of_a_host_atom_Å": 0.05, "the_cell's_moment_μB": 0, "highest_filled_orbital": {"eV": -0.33, "percent_on_the_guest": 3}, "lowest_empty_orbital": {"eV": 1.72, "percent_on_the_guest": 55}}, "0": {"nearest_atoms_Å": {"As": [2.51, 2.52, 2.53, 2.53]}, "guest_off_its_site_Å": 0.02, "largest_move_of_a_host_atom_Å": 0.07, "the_cell's_moment_μB": 1, "moment_on_the_guest_μB": 0.95, "highest_filled_orbital": {"eV": -0.24, "percent_on_the_guest": 3}, "lowest_empty_orbital": {"eV": 2.15, "percent_on_the_guest": 42}}, "-1": {"nearest_atoms_Å": {"As": [2.56, 2.56, 2.57, 2.57]}, "guest_off_its_site_Å": 0.01, "largest_move_of_a_host_atom_Å": 0.11, "the_cell's_moment_μB": 2, "moment_on_the_guest_μB": 1.68, "highest_filled_orbital": {"eV": 0.35, "percent_on_the_guest": 70}, "lowest_empty_orbital": {"eV": 2.56, "percent_on_the_guest": 4}}}}}, "structure": {"host": {"relaxed_in": "r²SCAN", "relaxed_by": "our DFT code", "cell": {"a": 4.014, "c": 5.669}, "sites": [["Ga", "1a", 0, 0, 0], ["Al", "1c", 0.5, 0.5, 0.5], ["As", "2g", 0, 0.5, 0.2507]], "starting_structure": "an ordered model of a disordered alloy, made by putting other elements into a structure from the Materials Project or the Crystallography Open Database and relaxing it with the learned potential PET-OMat"}, "defect_in_r²SCAN": {"supercell_vectors_Å": [[-4.014, -8.028, -5.669], [4.014, -8.028, 5.669], [-8.028, 4.014, 5.669]], "the_16_nearest_atoms_from_the_guest_by_charge_Å": {"+1": [["As", 0.0, -2.05, 1.39], ["As", 2.01, -0.01, -1.45], ["As", 0.0, 2.05, 1.4], ["As", -2.02, 0.0, -1.45], ["Al", 2.03, -2.01, 2.81], ["Al", 2.04, 2.01, 2.81], ["Al", -2.03, 2.0, 2.83], ["Al", -2.03, -2.02, 2.82], ["Ga", 4.05, -0.01, 0.0], ["Al", -1.99, 2.03, -2.88], ["Al", -1.99, -2.03, -2.88], ["Ga", -4.05, 0.0, 0.0], ["Al", 2.0, -2.03, -2.88], ["Ga", 0.01, 4.06, -0.07], ["Al", 2.01, 2.02, -2.88], ["Ga", 0.01, -4.06, -0.07]], "0": [["As", 0.01, 2.07, 1.43], ["As", 0.01, -2.07, 1.43], ["As", 2.06, -0.01, -1.44], ["As", -2.06, 0.0, -1.44], ["Al", -2.0, 2.01, 2.84], ["Al", -2.0, -2.02, 2.84], ["Al", 2.02, 2.02, 2.83], ["Al", 2.02, -2.02, 2.83], ["Al", -2.01, 2.0, -2.86], ["Al", -2.01, -2.01, -2.86], ["Al", 2.02, 2.0, -2.85], ["Al", 2.02, -2.02, -2.85], ["Ga", 0.0, 4.04, -0.02], ["Ga", 0.02, -4.05, -0.02], ["Ga", -4.05, -0.01, 0.0], ["Ga", 4.05, -0.01, 0.0]], "-1": [["As", 0.01, 2.07, 1.47], ["As", 0.0, -2.06, 1.48], ["As", -2.06, -0.01, -1.49], ["As", 2.07, 0.0, -1.49], ["Ga", -0.01, 4.01, 0.01], ["Ga", 0.01, -4.01, 0.02], ["Ga", -4.02, -0.01, -0.04], ["Al", -1.99, 2.03, 2.84], ["Ga", 4.02, 0.0, -0.02], ["Al", 2.01, -2.04, 2.84], ["Al", -2.0, -2.03, 2.85], ["Al", -2.04, 1.99, -2.86], ["Al", 2.01, 2.04, 2.84], ["Al", 2.04, 2.0, -2.86], ["Al", -2.03, -2.01, -2.86], ["Al", 2.04, -2.01, -2.86]]}}}, "notes": {"on all the methods": ["Charges from +1 to −3 were calculated, in a supercell of 48 atoms whose images lie 10.6 Å apart. There, at one mean-value k-point, away from Γ, VASP relaxed 38 defect structures with PBEsol, and then, with r²SCAN, the best at each charge that the defect held. A relaxation stops, often at its first step in the second functional, once it is predicted to gain under 4 meV more in the first or 8 meV in the second (16 after its first step), and that gain is counted. One that runs out of steps may have up to 50 meV left. The size correction (after Kumagai and Oba) uses a static permittivity of 11.8. Of the structures in PBEsol, 12 began from random distortions, at charges of +1, 0 and −1. Where PBEsol left other forms near the best there, the lowest few were relaxed in r²SCAN too. Last, two in PBEsol began from the best structure of a nearby charge. That stage found no clearly lower state that is counted.", "Only the nearest neighbours are listed, so longer bonds may be left out.", "Every value leaves out spin–orbit coupling, which in r²SCAN narrows the host's gap by 0.10 eV (7%).", "The host was relaxed with its symmetry kept. On a coarser k-mesh that both codes took, VASP's gap with the supercell's PAW files differs from our DFT code's in HSE06 by −0.003 eV (−0.2%), and in DD-RSH-CAM by −0.003 eV (−0.2%).", "DD-RSH-CAM's share of exact exchange comes from the electronic permittivity in r²SCAN, and wasn't made self-consistent. Fitted to the screening in the random-phase approximation on r²SCAN's bands, its inverse range is 1.20 Å⁻¹.", "The search can still miss a lower structure. In 91 settled defects of a random sample, twelve further random starting structures at each charge that they held lowered the least energy at some Fermi level by over 0.1 eV in 11, in r²SCAN's first supercell. The median of those falls was 0.4 eV (17% of the gap), and the largest 1.9 eV. Counting unstable charges too, 27 of 424 states fell by over 0.1 eV. This record's values include no such further random structures.", "To scale any error here, 0.1 eV is 5.4% of this crystal's gap in HSE06. The tests and other runs of ours that the methods' notes cite mostly used earlier builds of the programs."], "on r²SCAN": ["Aligned by the mean electrostatic potential, HSE06's valence-band top lies 0.20 eV below r²SCAN's, and its conduction-band bottom 0.19 eV above r²SCAN's, whose gap is 1.45 eV with the supercell's settings. Unless it is said below, a deep level stays put while those edges move, so its depth changes by that edge's shift.", "With r²SCAN, VASP also relaxed the states that are stable or nearly so in a larger supercell, of 96 atoms whose images lie 13.9 Å apart, and corrected them likewise. That changed their energies by +0.08 eV at +1, +0.07 eV at 0 and +0.05 eV at −1. In that cell they and the perfect crystal were last relaxed with four k-points in place of one, which by itself changed their energies by up to 0.06 eV. The results include those changes, while the structures and the relaxation that follows a capture are the first cell's. Any other charge takes the change of the nearest one that was repeated. Counting from the valence-band top, the first cell alone gave (+1/0) at 0.75 eV; (0/−1) at 1.52 eV.", "At a charge of +1, it has 4 As at 2.48 Å, where Ga had 4 As at 2.46 Å. At a charge of 0, with one unpaired electron and 87% of the atoms' spin on one Ti, it has 4 As at 2.51 Å, where Ga had 4 As at 2.46 Å. At a charge of −1, with two unpaired electrons and 88% of the atoms' spin on one Ti, it has 4 As at 2.54 Å, where Ga had 4 As at 2.46 Å.", "These energies put the crystal 4 meV per atom above its competing phases of other formulas, which is within the functional's error, so it is taken as level with them, which narrows the chemical potentials' range or fixes them.", "At a charge of +1 the defect can capture an electron from the conduction-band bottom, which frees 1.10 eV. The atoms then move, by 1.1 amu^½ Å in mass-weighted distance, and give 0.11 eV to phonons, so the emission peaks at 0.98 eV. Of that relaxation, 0.03 eV is the correction for the cell's size, mostly for the ions' polarisation beyond it. The motion and its forces are only those within the cell. By the forces that set off that motion, the phonons' mean energy is 33 meV, and so the Huang–Rhys factor is 3.4. That makes the band 0.14 eV wide at half its height in the cold, and 0.19 eV at 300 K. The two states' parabolas cross 2.1 eV up, which is the classical barrier to capture without light. Any error in HSE06's gap passes into these energies. Stiff modes rule the phonons' mean energy, so the Huang–Rhys factor is a lower bound. This isn't the light of a transition within Ti's own d or f shells, which wasn't calculated. In our tests of an earlier version of this method in GaN, emission peaks were 0.15 to 0.9 eV too low, or 4 to 26% of its gap.", "Where Ti has a partly filled d or f shell, its levels are less sure, since r²SCAN misplaces such a shell.", "With the Fermi level at the valence-band top, the formation energy is 8.22 eV at a charge of −3. By these runs that charge is never stable, and in a larger cell the defect may not keep it.", "At a charge of −2, where it isn't stable, the last carriers may be the band's own, which only so small a cell holds near the defect.", "The chemical potentials rest on energies at 0 K in r²SCAN, by our DFT code, of the elements, the host and any competing phases, each relaxed within its symmetry and searched for lower magnetic states in small cells. Those phases were picked from lists of known and predicted crystals by earlier calculations and learned potentials' estimates, so one may have been missed. Unmeasured cells that seem to be only the host with a little of the guest weren't counted.", "The formation energy depends only on the difference between the two chemical potentials, and other pairs may give the same."], "on HSE06": ["Our DFT code then relaxed the perfect cell and five of the defect's structures in HSE06, on the same lattice. The perfect cell's atoms hardly moved. The valence-band top and the gap of 1.85 eV are HSE06's by our DFT code for the crystal's own cell, whose atoms were relaxed likewise, but on a k-mesh and with its symmetry kept. That hardly changed the gap.", "At each structure's end our DFT code searched for a lower electronic state, with the net spin free. The atoms were held in that search, so it can miss a state that is lower only once they have moved. For the states that count it found none more than 0.03 eV lower.", "With r²SCAN, VASP also relaxed the states that are stable or nearly so in a larger supercell, of 96 atoms whose images lie 13.9 Å apart, and corrected them likewise. That changed their energies by +0.08 eV at +1, +0.07 eV at 0 and +0.05 eV at −1. In that cell they and the perfect crystal were last relaxed with four k-points in place of one, which by itself changed their energies by up to 0.06 eV. HSE06 wasn't run in that cell, and its energies at those charges are given the same changes. Any other charge takes the change of the nearest one that was repeated.", "As the Fermi level rises through the gap, the defect's charge goes from +1 to 0, then −1. (+1/0) lies 0.45 eV above the valence-band top and 1.39 eV below the conduction-band bottom. (0/−1) lies 1.44 eV above the valence-band top and 0.41 eV below the conduction-band bottom.", "Counting from the valence-band top, the study from r²SCAN's energies, in the same gap, has (+1/0) at 0.75 eV; (0/−1) at 1.50 eV.", "At a charge of +1, it has 4 As at 2.47 Å, where Ga had 4 As at 2.46 Å. At a charge of 0, with one unpaired electron and 91% of the atoms' spin on one Ti, it has 4 As at 2.51 Å, where Ga had 4 As at 2.46 Å. At a charge of −1, with two unpaired electrons and 81% of the atoms' spin on one Ti, it has 4 As at 2.55 Å, where Ga had 4 As at 2.46 Å.", "The defect's own relaxation in HSE06 gained 0.00 eV at +1, 0.00 eV at 0, 0.01 eV at −1, 0.01 eV at −2 and 0.01 eV at −3.", "At a charge of +1 the defect can capture an electron from the conduction-band bottom, which frees 1.39 eV. The atoms then move, by 1.3 amu^½ Å in mass-weighted distance, and give 0.15 eV to phonons, so the emission peaks at 1.24 eV. Of that relaxation, 0.03 eV is the correction for the cell's size, mostly for the ions' polarisation beyond it. The motion and its forces are only those within the cell. By the forces that set off that motion, the phonons' mean energy is 32 meV, and so the Huang–Rhys factor is 4.6. That makes the band 0.16 eV wide at half its height in the cold, and 0.22 eV at 300 K. The two states' parabolas cross 2.6 eV up, which is the classical barrier to capture without light. Any error in HSE06's gap passes into these energies. Stiff modes rule the phonons' mean energy, so the Huang–Rhys factor is a lower bound. This isn't the light of a transition within Ti's own d or f shells, which wasn't calculated. This hybrid's light, as it's calculated here, wasn't checked against measurement.", "Where Ti has a partly filled d or f shell, its levels are less sure, since its starting structures and spins come from semilocal functionals, and a hybrid too can misplace such a shell."], "on DD-RSH-CAM": ["Our DFT code then relaxed the perfect cell and five of the defect's structures in DD-RSH-CAM, on the same lattice. The perfect cell's atoms moved by up to 0.01 Å, which gained 0.01 eV, and the defect's structures were given the same moves beforehand. The valence-band top and the gap of 2.01 eV are DD-RSH-CAM's by our DFT code for the crystal's own cell, whose atoms were relaxed likewise, but on a k-mesh and with its symmetry kept. That narrowed the gap by 0.01 eV. DD-RSH-CAM's share of exact exchange falls from 100% at short range to 10% at long range, which is the inverse of the crystal's electronic permittivity, and is half way between at 0.4 Å.", "At each structure's end our DFT code searched for a lower electronic state, with the net spin free. The atoms were held in that search, so it can miss a state that is lower only once they have moved. For the states that count it found none more than 0.03 eV lower.", "With r²SCAN, VASP also relaxed the states that are stable or nearly so in a larger supercell, of 96 atoms whose images lie 13.9 Å apart, and corrected them likewise. That changed their energies by +0.08 eV at +1, +0.07 eV at 0 and +0.05 eV at −1. In that cell they and the perfect crystal were last relaxed with four k-points in place of one, which by itself changed their energies by up to 0.06 eV. DD-RSH-CAM wasn't run in that cell, and its energies at those charges are given the same changes. Any other charge takes the change of the nearest one that was repeated.", "As the Fermi level rises through the gap, the defect's charge goes from +1 to 0, then −1. (+1/0) lies 0.32 eV above the valence-band top and 1.69 eV below the conduction-band bottom. (0/−1) lies 1.40 eV above the valence-band top and 0.61 eV below the conduction-band bottom.", "Counting from the valence-band top, the study from r²SCAN's energies, in HSE06's gap of 1.8 eV, has (+1/0) at 0.75 eV; (0/−1) at 1.50 eV. That puts (+1/0) 1.10 eV and (0/−1) 0.35 eV below HSE06's conduction-band bottom.", "At a charge of +1, it has 4 As at 2.46 Å, where Ga had 4 As at 2.46 Å. At a charge of 0, with one unpaired electron and 94% of the atoms' spin on one Ti, it has 4 As at 2.52 Å, where Ga had 4 As at 2.46 Å. At a charge of −1, with two unpaired electrons and 84% of the atoms' spin on one Ti, it has 4 As at 2.57 Å, where Ga had 4 As at 2.46 Å.", "The defect's own relaxation in DD-RSH-CAM gained 0.01 eV at +1, 0.00 eV at 0, 0.01 eV at −1, 0.02 eV at −2 and 0.04 eV at −3.", "At a charge of −1 the defect can capture a hole from the valence-band top, which frees 1.40 eV. The atoms then move, by 1.7 amu^½ Å in mass-weighted distance, and give 0.15 eV to phonons, so the emission peaks at 1.25 eV. Of that relaxation, 0.04 eV is the correction for the cell's size, mostly for the ions' polarisation beyond it. The motion and its forces are only those within the cell. By the forces that set off that motion, the phonons' mean energy is 32 meV, and so the Huang–Rhys factor is 4.6. That makes the band 0.16 eV wide at half its height in the cold, and 0.22 eV at 300 K. The two states' parabolas cross 2.7 eV up, which is the classical barrier to capture without light. Any error in DD-RSH-CAM's gap passes into these energies. Stiff modes rule the phonons' mean energy, so the Huang–Rhys factor is a lower bound. This isn't the light of a transition within Ti's own d or f shells, which wasn't calculated. This hybrid's light, as it's calculated here, wasn't checked against measurement.", "Where Ti has a partly filled d or f shell, its levels are less sure, since its starting structures and spins come from semilocal functionals, and a hybrid too can misplace such a shell."]}, "run_times": ["HSE06 single point, with a search for lower states, in our DFT code (48 atoms): 12 s on one H200.", "HSE06 relaxation, with a search for lower states, in our DFT code (48 atoms): 17 s on one H200.", "HSE06 band edges of the host in our DFT code, 2 runs (4 atoms): 5 to 9 s each on 16 vCPUs (AMD EPYC).", "HSE06 relaxation of the host's own cell in our DFT code (4 atoms): 9 s on 8 vCPUs (AMD EPYC).", "HSE06 relaxation, with a search for lower states, in our DFT code, 5 runs (48 atoms): 237 to 508 s each on 8 vCPUs (AMD EPYC).", "DD-RSH-CAM single point, with a search for lower states, in our DFT code (48 atoms): 21 s on one H200.", "DD-RSH-CAM relaxation, with a search for lower states, in our DFT code (48 atoms): 13 s on one H100.", "DD-RSH-CAM band edges of the host in our DFT code, 2 runs (4 atoms): 5 to 10 s each on 16 vCPUs (AMD EPYC).", "DD-RSH-CAM relaxation of the host's own cell in our DFT code (4 atoms): 11 s on 8 vCPUs (AMD EPYC).", "DD-RSH-CAM relaxation, with a search for lower states, in our DFT code, 5 runs (48 atoms): 264 to 1,090 s each on 8 vCPUs (AMD EPYC, Intel Xeon).", "HSE06 single point, with a search for lower states, in our DFT code (48 atoms): 369 s on 8 vCPUs (AMD EPYC).", "DD-RSH-CAM single point, with a search for lower states, in our DFT code (48 atoms): 1,258 s on 8 vCPUs (Intel Xeon).", "HSE06 single point of a reference in our DFT code, 2 runs (2 to 4 atoms): 21 to 31 s each on 8 vCPUs (AMD EPYC).", "r²SCAN single point, with a search for lower states, in our DFT code, 4 runs (48 atoms): 27 to 141 s each on 8 vCPUs (AMD EPYC, Intel Xeon).", "r²SCAN single point of a reference in our DFT code, 2 runs (2 to 4 atoms): 4 to 8 s each on 8 vCPUs (AMD EPYC).", "G₀W₀ of the host in our DFT code (4 atoms): 7 s on 16 vCPUs (AMD EPYC).", "G₀W₀ of a doped supercell in our DFT code (48 atoms): 53 s on 16 vCPUs (AMD EPYC)."]}